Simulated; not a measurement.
{"formula": "CeIr2Si2", "space_group": "I4/mmm", "property": "magnetic moments under pressure", "method": {"name": "r²SCAN, from cells of slightly less and more volume with the shape and atoms relaxed, at 0 K", "program": "dft", "known_error": "In our tests of r²SCAN on three strongly magnetic metals, the net moment's fall with pressure was within 12% of the measured one in two of them, but three times too small in YFe₂, and in 29 crystals whose d ln m/d ln V was 1 or more, another meta-GGA found no magnetic order in half, and typically differed by a factor of two in the rest."}, "notes": ["The values leave out spin–orbit coupling.", "The remaining notes are on the crystal's structure and ground state.", "r²SCAN leaves the 4f electron of trivalent Ce at the Fermi level, which can make an insulator a metal. A partly filled 4f shell has several states in r²SCAN, and a calculation can end in one that is up to 0.1 eV per atom above the lowest.", "r²SCAN can give a metal moments that are too large, or that the real one lacks, and can choose the wrong order."], "values": {"log_moment_slope_with_log_volume": 2.51, "hydrostatic_bulk_modulus_GPa": 154}, "structure": {"cell": {"a": 4.098, "c": 10.125}, "sites": [["Ce", "2a", 0, 0, 0], ["Ir", "4d", 0, 0.5, 0.25], ["Si", "4e", 0, 0, 0.3753]], "relaxed_in": "r²SCAN", "starting_structure": "a measured one from the Crystallography Open Database"}, "ground_state": {"method": "r²SCAN", "program": "dft", "energy_above_hull_meV_per_atom": 0, "magnetic_order": "antiferromagnetic"}, "notes_on_the_results": {"notes": ["With 2% less and more volume (steps of 0.02 in ln V), and the shape and atoms relaxed, in the same magnetic order, the pressure changes by +3.28 and −2.87 GPa, which is a bulk modulus of 154 GPa. Each 1% of volume changes a by 0.27% and c by 0.45%.", "The integral of the spin density's size, which is 0.18 μB per atom, changes by −5.27% when squeezed and by +4.79% when stretched, so d ln m/d ln V is 2.51."]}, "run_times": {"this_property": ["r²SCAN relaxation in a fixed cell, 11 runs (20 atoms, 288 k-points, spin-polarised): from 5.6 min (3 steps) to 9.3 min (5 steps) on 16 vCPUs (AMD EPYC), summing to 78 min."]}}